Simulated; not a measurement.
{"formula": "Cs2SrNiF6", "space_group": "Fm-3m", "property": "effective masses", "method": {"name": "r²SCAN+U without spin–orbit coupling or phonons, as the bare bands' conductivity masses, averaged over each edge's carriers at 300 K", "program": "The DFT code and BoltzTraP2 26.3.1"}, "notes": ["The distance to the next band is the least at one k-point, among the states within 0.1 eV of the edge.", "The masses are averaged over magnetic domains.", "The moments are held in their order, which a real crystal may have lost at 300 K. Another order, even of nearly the same energy, can halve or double a heavy mass.", "Values are capped at 50 mₑ. A heavier mass is only rough, and the interpolation's noise can make it far too light.", "These masses can depend strongly on the U, and with the same U two codes differed by a quarter in one of our tests. Real carriers in such a crystal may hop as small polarons, which are left out.", "The remaining notes are on the crystal's structure and ground state.", "In our tests on five chlorides and bromides, the gap in r²SCAN with a U was up to 1.5 eV too narrow. We have tested no fluoride, whose gap may be several eV too narrow.", "r²SCAN+U can choose the wrong magnetic order, or give one to a crystal that really has none."], "caution": "Some of these results are doubtful; see the notes after them.", "structure": {"cell": {"a": 8.887}, "sites": [["Cs", "8c", 0.25, 0.25, 0.25], ["Sr", "4a", 0, 0, 0], ["Ni", "4b", 0.5, 0.5, 0.5], ["F", "24e", 0.2707, 0, 0]], "relaxed_in": "r²SCAN+U (U = 2.4 eV on Ni)", "starting_structure": "a calculated one from the Alexandria database"}, "values": {"electron_mass_mₑ": "over 50", "electron_density_of_states_mass_mₑ": 44, "effective_density_of_conduction_states_at_300_K_per_cm3": 7.3e+21, "distance_to_the_next_conduction_band_of_its_spin_eV": 0.0, "hole_mass_mₑ": "over 50", "hole_density_of_states_mass_mₑ": 41, "effective_density_of_valence_states_at_300_K_per_cm3": 6.7e+21, "distance_to_the_next_valence_band_of_its_spin_eV": 0.0}, "ground_state": {"method": "r²SCAN+U", "program": "dft", "energy_above_hull_meV_per_atom": 12, "magnetic_order": "antiferromagnetic", "kind_of_order_is_decided_in_this_method": false}, "notes_on_the_results": {"notes": ["Electrons: 560 mₑ in all directions. Their density-of-states mass, with all bands and valleys, is 44.0 mₑ. At the edge's own wavevector, the next band of its spin lies 0.02 eV higher. Among the states within 0.1 eV of the edge, that vertical distance falls to zero.", "Holes: 92 mₑ in all directions. Their density-of-states mass, with all bands and valleys, is 41.5 mₑ. At the edge's own wavevector, the next band of its spin lies 0.01 eV lower. Among the states within 0.1 eV of the edge, that vertical distance falls to zero.", "The magnetic cell is twice as large as the crystal's primitive cell. That folds the bands, so the next band can be the same one, brought from another wavevector.", "The remaining notes are on the crystal's structure and ground state.", "The magnetic order is undecided, since the lowest states are too close to rank with confidence.", "The gap depends on the order: in r²SCAN+U and on the same k-points, another state, with a net moment of 2.0 μB per formula unit, has a gap that is 0.09 eV narrower."], "on_the_method": {"known_error": "We have no test on magnets or on bands as narrow as its electrons' and holes', whose masses depend strongly on the functional and the U, and whose real carriers often hop as small polarons."}}, "run_times": {"this_property": ["r²SCAN+U single point with band energies, 5 runs (20 atoms, 108 k-points, spin-polarised): from 13 s (bands at 24 k-points) to 1.9 min (bands at 320 k-points) on 16 vCPUs (Intel Xeon), summing to 3.9 min.", "BoltzTraP2, band interpolation and Boltzmann transport (20 atoms, 14 bands, 28 irreducible k-points): 4 s on 4 vCPUs (Intel Xeon).", "Together these used 62 vCPU-minutes."]}}